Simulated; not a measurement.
{"film": "Ni", "face": "Ni(111)", "precursor": "Ni(iPr-dad)2", "co_reactants": ["HCHO"], "abbreviations": {"iPr-dad": "1,4-diisopropyl-1,4-diazabutadiene, C8H16N2"}, "about": "A calculated cycle of thermal atomic layer deposition (ALD), in growth on one face of the film itself, so it says nothing of nucleation on another material. Its values are calculated, and use a measurement only where they say so. The precursor and the process may never have been tried, and volatility wasn't calculated. * marks an adsorbed species, (g) a gas and (s) a solid. Formulas show which atoms are joined, and no multiple bonds.", "caveat": "In rev-vdW-DF2's tests of this slab with Cl, CO and an adatom, a finer k-mesh than the energies' moved an energy of adsorption by up to 0.01 eV (0.8%), a wider cell (where the site was the same) by 0.007 eV (0.4%), and more held layers by 0.01 eV (0.6%), where the percentages are of those energies' mean size. r²SCAN+rVV10 makes the clean slab a stronger magnet than rev-vdW-DF2 does (0.81 μB an atom against 0.65), and can stand apart on it: counted from CH₄ and H₂, it puts a C atom 0.48 eV higher, against at most 0.13 on the pure metals without spin.", "series": ["Thermal ALD on Ni(111) with HCHO, in which the metal's precursor changes", "Thermal ALD on Ni(111) from Ni(iPr-dad)2, in which the co-reactant changes", "Thermal ALD from Ni(iPr-dad)2 and HCHO, in which the film or its face changes"], "conditions": "Ni(iPr-dad)2 at 10 Pa for 2 s, then HCHO at 100 Pa for 10 s, each followed by 5 s in vacuum.", "method": {"slab": "The slab was cut from the crystal at rev-vdW-DF2's lattice (a = 3.497 Å), and is 6.1 Å thick, with its lowest 50% of atoms held. It's a magnet in rev-vdW-DF2, with up to 0.7 μB on an atom, and the learned potentials that proposed its structures take no spin.", "dft": "Plane-wave PAW DFT in our DFT code. Each adsorbed fragment and each step was calculated alone on a slab about 11 to 14 Å wide. Learned potentials proposed poses and paths, and rev-vdW-DF2 gave the structures and the adsorbates' harmonic vibrations. r²SCAN+rVV10, optB88-vdW and RPBE are single points on those. optB88-vdW is close kin to rev-vdW-DF2, so their agreement shows little. RPBE has no dispersion, and can leave a molecule unbound on those structures, which acts as a false barrier to its landing, so its kinetics means little for bulky precursors.", "network": "The steps were listed by rule: the loss of each ligand, the scissions of small fragments, chosen transfers of H and of ligands, and the ways to volatile products. A step outside that list may be faster. A metal complex or silane that any of our cycles doses is taken only in the pose in which it lands, even where a step makes it on the face. Some have a form that is lower by 0.2 to about 2 eV, so such a step can be far too slow. A larger ligand breaks down only by the one or two routes that a rough search with the learned potential PET-MAD found easiest, and takes H in one order. That choice matters: for one Ru precursor, adding other cycles' carbon fragments cut the growth 7 to 600 times, and the precursor's own deposition thousands of times.", "rates": "Harmonic transition-state theory, on the adsorbates' own modes less a saddle's lowest, with those under 50 cm⁻¹ raised to that, and ideal gases with their full entropy. There's no tunnelling, and equivalent paths count once. Diffusion and a molecule's landing in its adsorbed state are assumed to have no barrier. An atom joins or leaves a solid, with no barrier, as a bare adatom. On a flat face a lone one usually lies well above the solid, so the last ligand may leave more easily at a real step or island. A metal atom can also do so with one of the face's O, as at a kink, and in a further run with one halogen. Either can give etching, which may or may not be real. Where DFT's layers of a compound film's own elements, or of Al or Zn, gather into islands, atoms also pass straight between those and the solids, which can speed etching as well as growth, though a step's values are a lone adatom's. Other atoms first have to leave theirs.", "simulation": "Our own mean-field rate equations, with 15 sites a nm² and nothing fitted to measurements, ran from the clean face for up to 100 cycles. Residues can go on building up for thousands, so even a growth that isn't marked as still changing may later fall, or stop. By-products never return, one with a metal, Si or B but no C or H leaves no faster than its vapour pressure in that functional allows (where it isn't also a reactant, and the calculated solids and 100 Pa of O2 can make it up; RPBE's is often many powers of ten above the others', and can give false etching), and the face keeps its structure. In a cycle, residues stay on top and block the face, and a solid that their chemical potentials favour is only noted. The precursor was also run by itself, on the steps that all its cycles on this face share, and once more with its metal's carbides, nitrides, oxides and phosphides free to grow and one atomic layer of the film within reach. Any carbon of its own can also become graphite, with no barrier, in a third such run, and in no other. In those three its own O, and its N except on a nitride, are crowded as its other fragments are. No other solid has a surface of its own, so the model can miss the growth of an oxide that ends a real window. The cycles ended sooner only where they repeated exactly, or were very slow to integrate. Any others are marked as still changing if their deposit varied by over 5% plus 0.005 atoms a nm² in the last 30, unless they swing. A swing's mean can depend on the time steps. Bare foreign adatoms that are under 1e-20 a site name no solid, unless the face also holds islands of them, or bare carbon chains.", "crowding": "A fragment's binding weakens as in DFT's layers of it, or of one with the same two or more atoms other than H, and steeply beyond the densest, which a small cell can make too sharp for a large ligand. Any other, and NH3, is raised by the layer's spreading pressure times its van der Waals footprint, and if it's volatile by at most its binding. Any attraction in DFT's layers is left out, unless single atoms gather into islands. A gas with a calculated vapour pressure counts as volatile above 1e-4 Pa, a sharp switch that can itself start or stop the growth. Only this cycle's own layers lend their curves, so another cycle on this face may crowd the same fragment differently. A molecule that may lie on top of the layer takes almost no room, so one that evaporates slowly can pile up past a layer. A metal complex's saddle is raised as its reactants are, and any other by the mean of its two sides. There are no hydrogen bonds between unlike species, so NH3 and H2O are hindered too much. In 5678 of our rev-vdW-DF2 calculations of a fragment or a saddle in a layer of another, made after this rule was chosen, the mean rise was 0.52 eV, and 0.80 eV by this rule, whose mean error was 0.50 eV (77% of the rises' mean size). 40% of those layers were of O, CO, Cl or F, and 75% on pure metals. A full layer can jam, since a step's products need their whole size in it, which can give a false lack of growth. Growth can be very sensitive to those sizes: making one residue 7% smaller cut one cycle's a hundredfold, and giving fragments that differ only in H their own sizes, in place of one, moved some onsets by over 200 K, in several functionals alike. The model also assumes that H crowds only H, that bare metal atoms crowd only each other, that a co-reactant's own O, N, halogen, Si, B, Al or Zn species crowd only each other (but for O beside a halide or oxide precursor), and that all the rest crowd each other. In DFT's layers those groups do crowd each other. The assumption stands in for a real layer's defects and for reactions on top of it, so the groups' amounts can add up to more than a real face holds. One further run has a single group. Where a layer was calculated in two cells, and its lone fragment binds more strongly in the wider one than in the narrower, that gain is left out, as is any smaller repulsion."}, "checks_against_measurements": ["This model missed our pass mark against published processes (70% of each outcome right, and temperatures within 50 K, better than guessing their median and 75% in order). So did an earlier version, whose cases guided its changes. It ran at its own doses, on flat faces, and is fitted to no case, but wasn't built blind to any. Growth counted, self-limited or not, at any temperature that the paper tried, unless one foreign solid stayed favoured. The figures are rev-vdW-DF2's. Its new cases are too few for a pass. Of 6 processes that grew the metal, it grew it in 3, but all of those are just old cases with one more dose. In 6 that grew an oxide or a nitride, it grew no metal, but nothing else either. For 7 precursors, its temperatures of decomposition were a mean 219 K from the published ones (42% of the absolute temperature; +162 K with its sign), or 120 K (23%; +40 K) if their carbon can become graphite, against 85 K for guessing their median. Many of the published ones are only upper bounds, and one is disputed. On the old cases, which are no test of the changes, it grew the metal in 19 of the 24 that did (RPBE in 4, and rev-vdW-DF2 in 2 if every adsorbate crowds every other), and wrongly in 3 of the 11 that didn't. It was off by 78 K (16%; +58 K) in 18 lowest reported temperatures of growth, against 47 K for guessing, and by 267 K (50%; +255 K) in 8 of decomposition, or 126 K (24%; +37 K) with graphite, against 86 K. Temperatures outside 50 to 650 °C count as those ends, and without graphite 9 of the 15 precursors didn't decompose below 650 °C. Most of the processes that grew the metal burn the ligands of Ru, Rh or Ir, and none confirms the model's growth from a chloride, or of a silicide or an aluminide.", "The model also missed our pass mark on published processes for Co, Cu, Ni, Pt, W and four nitrides, with no silicide or aluminide among them. They were listed beforehand, but the model was then changed after runs on closely related cycles, and a few weren't calculated. In rev-vdW-DF2 it grew the metal in 13 of 15 that did (7 if every adsorbate crowds every other, and 4 in RPBE), though two of those were only a Cu precursor's own decomposition. The count stayed at 13 until more of nitrogen's steps were added, which made it 14, but that came after these results had been seen, so the gain is no test. It grew the metal in just 2 of 12 more that had been set aside as poorer tests. It grew a conducting nitride in 2 of 10 that did, and only from 450 °C. Of 28 that gave an oxide, another nitride or nothing, it wrongly grew the conductor in 11 (4 with that crowding), and nothing in 14. With O₂ or O₃ as the only co-reactant, all 12 processes of Co, Cu, Ni and W really gave oxides, but it gave the metal in 7. It was off by a mean 122 K (23% of the absolute temperature; +89 K with its sign) in 11 lowest reported temperatures of growth, most of all on the nitrides, against 79 K for guessing their median. In 11 temperatures of decomposition, many only bounds and none on Cu or Ni, it was off by 264 K (51%; +264 K), or 135 K (26%; +84 K) with graphite, against 66 K. Those figures count as 650 °C the 2 that didn't grow below that, and the 7 that didn't decompose (1 with graphite).", "Against the tabulated enthalpies of 26 whole reactions of 12 precursors (halides, carbonyls and RuO₄), for each molecule of precursor, the mean absolute error was 1.57 eV (47% of the mean size) in rev-vdW-DF2, 1.59 (47%) in r²SCAN+rVV10, 1.94 (57%) in optB88-vdW and 1.76 (52%) in RPBE. Every one was too far uphill in every method, so the methods' spread doesn't show this error. VASP repeated three of them in all but RPBE, and was a further 0.05 to 0.36 eV uphill (2% to 13% of the error). In rev-vdW-DF2, 93 differences between them of over 0.3 eV (5.1 on average) were 15% off, and 95% had the right sign. So rev-vdW-DF2 missed our pass mark (0.5 eV and 15%). For 3 that burn two precursors' ligands, the mean absolute error was 5.53 eV (8.9% of the mean size) in rev-vdW-DF2, 4.46 (7.1%) in r²SCAN+rVV10, 5.67 (9.1%) in optB88-vdW and 4.88 (7.8%) in RPBE. So rev-vdW-DF2 missed our pass mark (the same).", "Against 15 barriers of small molecules on Ru, Rh, Ir and NiAl, derived from measurements (three are those of functionals that match molecular beams, one of them RPBE), the mean absolute error was 0.41 eV (46% of the mean size) in rev-vdW-DF2, 0.50 (55%) in r²SCAN+rVV10, 0.35 (39%) in optB88-vdW and 0.16 (18%) in RPBE. On average rev-vdW-DF2 put the 7 from the gas 0.56 eV (77%) too low, the 5 splittings on the surface 0.29 eV (31%) too low and the 3 recombinations 0.28 eV (22%) too high. In rev-vdW-DF2, 29 differences between them of over 0.2 eV (0.87 on average) were 58% off, and 86% had the right sign. So rev-vdW-DF2 missed our pass mark (0.2 eV and 25%, with differences under 50% off and 85% right in sign). RPBE met it. Trends between faces are barely tested. No measured case had a halogen, a precursor or a large ligand, or was on Mo or a silicide.", "Against 9 binding energies of H, O and small molecules on Ru, Rh and Ir, derived from measurements, the mean absolute error was 0.33 eV (29% of the mean size) in rev-vdW-DF2, 0.49 (43%) in r²SCAN+rVV10, 0.33 (29%) in optB88-vdW and 0.29 (25%) in RPBE. In rev-vdW-DF2, all of them were too strong. RPBE's error is mostly that of NH₃ and two alkanes, which it binds too weakly or not at all. In rev-vdW-DF2, 7 differences between them of over 0.2 eV (0.61 on average) were 25% off, and 100% had the right sign. So rev-vdW-DF2 missed our pass mark (0.2 eV and 25%, with differences under 50% off and 85% right in sign). Trends between faces are barely tested. No measured case had a halogen, a precursor or a large ligand, or was on Mo or a compound."], "this_network": {"fragments": 96, "steps": {"with a saddle": 139}, "layers": 17}, "how_steps_are_given": "Each functional's list is the reaction energy and the barrier (electronic, in eV), and log10 of the rate constant per second at 200, 300 and 400 °C. All are for the bare face, and count from reactants that lie apart, so crowding changes them. A rate is the constant times each reactant's coverage, and a landing's is for one site at its dose's pressure. The bonds and the prefactor are rev-vdW-DF2's, and the prefactor goes with the electronic barrier at 300 °C. The lists of fastest steps rank only scissions, chosen transfers and desorption, and not additions or most other reverse steps, which may be faster.", "cycle": {"simulation": "rev-vdW-DF2's at 400 °C", "outcome": "no growth of Ni, with solid C favoured", "route": "A closed route for one unit of film, which doesn't run at any useful rate. It's pieced together from the commonest steps in any of that simulation's cycles, with a preference for taking up a co-reactant and for ordinary by-products.", "net": {"reaction": "Ni(iPr-dad)2(g) + 9 HCHO(g) → Ni(s) + 7 CH3CCH(g) + 4 HCN(g) + 9 H2O(g)", "electronic energy, and free energy at 200, 300 and 400 °C with each gas at 1 bar, in eV": {"rev-vdW-DF2": [9.9, 1.18, -0.52, -2.2], "r²SCAN+rVV10": [10.13, 1.41, -0.28, -1.97], "optB88-vdW": [10.0, 1.28, -0.42, -2.11], "RPBE": [6.76, -1.96, -3.66, -5.35]}, "agreement": "The functionals agree on the sign at 300 °C, where they differ by up to 3.38 eV, or 277% of its mean size.", "by_other_methods": {"about": "Enthalpy at 298 K, partly from measurement. The gases and the solid's free atoms are in each method, in Gaussians, with rev-vdW-DF2's vibrations. The atoms condense by their elements' measured enthalpies of sublimation (CRC Handbook, 2000), and a compound forms from its elements in rev-vdW-DF2. It has no spin–orbit coupling, whose lowering of a heavy atom would put deposition further downhill. No rate or simulation uses it. Against the tabulated enthalpies of 12 reductions of gaseous halides and oxides by H₂, the mean absolute error was 0.46 eV (20% of the mean size) in ωB97M-V, 0.55 (23%) in ωB97M(2) and 0.35 (15%) in CCSD(T). So ωB97M-V missed our pass mark (0.5 eV and 15%). On the 26 reactions by which the slabs' methods were checked, the mean absolute error was 0.72 eV (21% of the mean size) in ωB97M-V, 0.85 (25%) in ωB97M(2) and 0.32 (9.4%) in CCSD(T). On the 3 that burn ligands, the mean absolute error was 1.68 eV (2.7% of the mean size) in ωB97M-V, 1.68 (2.7%) in ωB97M(2) and 0.32 (2.1%) in CCSD(T) (on the 1 that gave a value). No scored case had Rh or Ir. The double hybrid ωB97M(2) can break down on Ni and Co complexes: it gives 4.0 eV for Ni(CO)4 → Ni + 4 CO, over twice CCSD(T)'s 1.9. No scored case had Co.", "enthalpy_at_25_°C_eV": {"ωB97M-V": 6.95, "ωB97M(2)": 7.13}}}, "doses": [{"dose": "Ni(iPr-dad)2", "sum": "Ni(iPr-dad)2(g) + 36 C2* → Ni(s) + 4 HCN(g) + 28 CHCC*", "steps": [{"step": "Ni(iPr-dad)2(g) → Ni(iPr-dad)2*", "rev-vdW-DF2": [-2.99, 0.0, 3.6, 3.6, 3.6], "r²SCAN+rVV10": [-3.67, 0.0, 3.6, 3.6, 3.6], "optB88-vdW": [-3.04, 0.0, 3.6, 3.6, 3.6], "RPBE": [1.14, 1.14, -17.4, -15.3, -13.7]}, {"step": "Ni(iPr-dad)2* → Ni(CH3CH(CH3)NCHCHNC(CH3)CH3)(iPr-dad)* + H*", "rev-vdW-DF2": [-0.85, 0.75, 7.4, 8.5, 9.3], "r²SCAN+rVV10": [-0.99, 0.53, 9.7, 10.5, 11.0], "optB88-vdW": [-0.72, 0.81, 6.8, 8.0, 8.9], "RPBE": [-0.58, 0.92, 5.6, 7.1, 8.1], "bonds_at_the_saddle": "C–H 1.44 Å", "log10_prefactor": 15.1}, {"step": "Ni(CH3CH(CH3)NCHCHNC(CH3)CH3)(iPr-dad)* → Ni(iPr-dad)* + CH3CH(CH3)NCHCHNC(CH3)CH3*", "rev-vdW-DF2": [-0.05, 1.17, 0.6, 2.8, 4.3], "r²SCAN+rVV10": [0.11, 1.28, -0.6, 1.8, 3.5], "optB88-vdW": [-0.07, 1.09, 1.4, 3.4, 4.9], "RPBE": [-0.7, 1.0, 2.4, 4.3, 5.6], "bonds_at_the_saddle": "Ni–N 2.72 Å", "log10_prefactor": 13.0}, {"step": "Ni(iPr-dad)* → Ni(CH3CH(CH3)NCHCHNC(CH3)CH3)* + H*", "rev-vdW-DF2": [-0.03, 0.56, 8.7, 9.5, 10.0], "r²SCAN+rVV10": [-0.18, 0.53, 9.0, 9.7, 10.3], "optB88-vdW": [0.06, 0.64, 7.8, 8.8, 9.4], "RPBE": [0.08, 0.83, 5.9, 7.1, 8.0], "bonds_at_the_saddle": "C–H 1.60 Å", "log10_prefactor": 14.4}, {"step": "Ni(CH3CH(CH3)NCHCHNC(CH3)CH3)* → Ni* + CH3CH(CH3)NCHCHNC(CH3)CH3*", "note": "Its top is the highest of several saddles.", "rev-vdW-DF2": [0.25, 0.75, 3.7, 5.1, 6.0], "r²SCAN+rVV10": [0.34, 0.92, 1.9, 3.6, 4.7], "optB88-vdW": [0.26, 0.77, 3.5, 4.9, 5.8], "RPBE": [0.25, 1.11, -0.1, 1.9, 3.3], "bonds_at_the_saddle": "Ni–N 2.78 Å", "log10_prefactor": 11.6}, {"step": "CH3CH(CH3)NCHCHNC(CH3)CH3* → CH3CH(CH3)NCHCNC(CH3)CH3* + H*", "times": "2", "rev-vdW-DF2": [-0.22, 0.41, 10.3, 10.8, 11.2], "r²SCAN+rVV10": [-0.22, 0.44, 9.9, 10.6, 11.0], "optB88-vdW": [-0.17, 0.49, 9.4, 10.1, 10.6], "RPBE": [-0.21, 0.43, 10.0, 10.6, 11.0], "bonds_at_the_saddle": "C–H 1.64 Å", "log10_prefactor": 14.4}, {"step": "CH3CH(CH3)NCHCNC(CH3)CH3* → CH3CH(CH3)NCHCNC(CH2)CH3* + H*", "times": "2", "rev-vdW-DF2": [0.05, 0.81, 5.0, 6.2, 7.1], "r²SCAN+rVV10": [0.0, 0.81, 5.0, 6.2, 7.0], "optB88-vdW": [0.2, 0.92, 3.8, 5.2, 6.2], "RPBE": [0.59, 1.24, 0.4, 2.4, 3.9], "bonds_at_the_saddle": "C–H 1.42 Å", "log10_prefactor": 13.3}, {"step": "CH3CH(CH3)NCHCNC(CH2)CH3* → CH3CH(CH3)NCHCNC(CH2)CH2* + H*", "times": "2", "rev-vdW-DF2": [-0.13, 0.54, 8.2, 9.0, 9.5], "r²SCAN+rVV10": [-0.1, 0.6, 7.6, 8.5, 9.1], "optB88-vdW": [-0.12, 0.58, 7.8, 8.6, 9.3], "RPBE": [0.02, 0.66, 6.9, 7.9, 8.7], "bonds_at_the_saddle": "C–H 1.44 Å", "log10_prefactor": 13.7}, {"step": "CH3CH(CH3)NCHCNC(CH2)CH2* → CH3CH(CH2)NCHCNC(CH2)CH2* + H*", "times": "2", "rev-vdW-DF2": [0.15, 0.79, 5.8, 6.9, 7.8], "r²SCAN+rVV10": [0.02, 0.78, 5.9, 7.1, 7.9], "optB88-vdW": [0.26, 0.89, 4.7, 6.1, 7.1], "RPBE": [0.53, 1.08, 2.7, 4.4, 5.6], "bonds_at_the_saddle": "C–H 1.59 Å", "log10_prefactor": 13.9}, {"step": "CH3CH(CH2)NCHCNC(CH2)CH2* → CH3CH(CH)NCHCNC(CH2)CH2* + H*", "times": "2", "rev-vdW-DF2": [-0.18, 0.42, 9.9, 10.5, 11.0], "r²SCAN+rVV10": [-0.12, 0.44, 9.8, 10.4, 10.9], "optB88-vdW": [-0.11, 0.5, 9.1, 9.8, 10.4], "RPBE": [-0.08, 0.5, 9.1, 9.8, 10.4], "bonds_at_the_saddle": "C–H 1.68 Å", "log10_prefactor": 14.3}, {"step": "CH3CH(CH)NCHCNC(CH2)CH2* → CH3CH(C)NCHCNC(CH2)CH2* + H*", "times": "2", "rev-vdW-DF2": [-0.14, 0.58, 8.1, 9.0, 9.6], "r²SCAN+rVV10": [0.04, 0.78, 6.0, 7.2, 8.1], "optB88-vdW": [-0.13, 0.63, 7.6, 8.6, 9.2], "RPBE": [-0.16, 0.59, 8.1, 9.0, 9.6], "bonds_at_the_saddle": "C–H 1.49 Å", "log10_prefactor": 14.1}, {"step": "CH3CH(C)NCHCNC(CH2)CH2* → CH3CH(C)NCHCNC(CH)CH2* + H*", "times": "2", "rev-vdW-DF2": [0.43, 1.08, 3.6, 5.4, 6.6], "r²SCAN+rVV10": [0.51, 1.2, 2.4, 4.3, 5.7], "optB88-vdW": [0.57, 1.23, 2.0, 4.0, 5.5], "RPBE": [0.61, 1.3, 1.3, 3.5, 5.0], "bonds_at_the_saddle": "C–H 1.83 Å", "log10_prefactor": 14.9}, {"step": "CH3CH(C)NCHCNC(CH)CH2* → CH3CH(C)NCHCNCCH2* + CH*", "times": "2", "rev-vdW-DF2": [0.21, 0.43, 8.5, 9.3, 9.8], "r²SCAN+rVV10": [0.34, 0.48, 8.0, 8.9, 9.5], "optB88-vdW": [0.14, 0.44, 8.4, 9.2, 9.8], "RPBE": [0.12, 0.43, 8.5, 9.3, 9.8], "bonds_at_the_saddle": "C–C 1.93 Å", "log10_prefactor": 13.1}, {"step": "CH3CH(C)NCHCNCCH2* → CH3CH(C)NCHCNCCH* + H*", "times": "2", "rev-vdW-DF2": [-0.12, 0.64, 7.6, 8.6, 9.3], "r²SCAN+rVV10": [-0.1, 0.65, 7.5, 8.6, 9.3], "optB88-vdW": [-0.12, 0.66, 7.3, 8.4, 9.2], "RPBE": [-0.18, 0.57, 8.3, 9.2, 9.9], "bonds_at_the_saddle": "C–H 1.65 Å", "log10_prefactor": 14.3}, {"step": "CH3CH(C)NCHCNCCH* → CH3CH(C)NCHCNC* + CH*", "times": "2", "rev-vdW-DF2": [-0.23, 0.86, 3.8, 5.3, 6.4], "r²SCAN+rVV10": [-0.18, 0.9, 3.4, 5.0, 6.1], "optB88-vdW": [-0.17, 0.87, 3.7, 5.2, 6.3], "RPBE": [-0.11, 0.86, 3.8, 5.3, 6.4], "bonds_at_the_saddle": "C–C 2.08 Å", "log10_prefactor": 12.9}, {"step": "CH3CH(C)NCHCNC* → CH3CH(C)NCHC* + CN*", "times": "2", "rev-vdW-DF2": [-0.28, 0.64, 6.8, 8.0, 8.8], "r²SCAN+rVV10": [-0.4, 0.6, 7.3, 8.4, 9.1], "optB88-vdW": [-0.3, 0.61, 7.1, 8.2, 9.0], "RPBE": [-0.54, 0.57, 7.6, 8.6, 9.3], "bonds_at_the_saddle": "N–C 1.89 Å", "log10_prefactor": 13.6}, {"step": "CH3CH(C)NCHC* → CH3C(C)NCHC* + H*", "times": "2", "rev-vdW-DF2": [-0.48, 0.55, 8.9, 9.7, 10.3], "r²SCAN+rVV10": [-0.54, 0.48, 9.6, 10.2, 10.7], "optB88-vdW": [-0.44, 0.62, 8.2, 9.1, 9.7], "RPBE": [-0.44, 0.72, 7.1, 8.2, 8.9], "bonds_at_the_saddle": "C–H 1.52 Å", "log10_prefactor": 14.5}, {"step": "CH3C(C)NCHC* → CH2C(C)NCHC* + H*", "times": "2", "rev-vdW-DF2": [0.56, 1.25, 0.3, 2.3, 3.8], "r²SCAN+rVV10": [0.56, 1.39, -1.2, 1.1, 2.7], "optB88-vdW": [0.71, 1.37, -1.0, 1.3, 2.9], "RPBE": [1.1, 1.68, -4.4, -1.5, 0.5], "bonds_at_the_saddle": "C–H 1.56 Å", "log10_prefactor": 13.3}, {"step": "CH2C(C)NCHC* → CHC(C)NCHC* + H*", "times": "2", "rev-vdW-DF2": [0.08, 0.65, 7.5, 8.5, 9.3], "r²SCAN+rVV10": [0.18, 0.73, 6.7, 7.9, 8.7], "optB88-vdW": [0.12, 0.7, 7.0, 8.1, 8.9], "RPBE": [0.17, 0.75, 6.5, 7.7, 8.6], "bonds_at_the_saddle": "C–H 1.78 Å", "log10_prefactor": 14.3}, {"step": "CHC(C)NCHC* → CCHNCC* + CH*", "times": "2", "rev-vdW-DF2": [-0.17, 0.68, 6.4, 7.6, 8.5], "r²SCAN+rVV10": [-0.18, 0.71, 6.0, 7.3, 8.2], "optB88-vdW": [-0.21, 0.69, 6.3, 7.5, 8.4], "RPBE": [-0.27, 0.69, 6.3, 7.5, 8.4], "bonds_at_the_saddle": "C–C 1.94 Å", "log10_prefactor": 13.6}, {"step": "CCHNCC* → CCHNC* + C*", "times": "2", "rev-vdW-DF2": [0.31, 1.31, -0.9, 1.5, 3.2], "r²SCAN+rVV10": [0.44, 1.37, -1.5, 1.0, 2.7], "optB88-vdW": [0.34, 1.37, -1.6, 0.9, 2.7], "RPBE": [0.43, 1.43, -2.2, 0.4, 2.3], "bonds_at_the_saddle": "C–C 1.98 Å", "log10_prefactor": 13.0}, {"step": "CCHNC* → CHC* + CN*", "times": "2", "rev-vdW-DF2": [-0.03, 1.13, 2.2, 4.2, 5.7], "r²SCAN+rVV10": [-0.44, 0.94, 4.2, 5.9, 7.1], "optB88-vdW": [0.02, 1.1, 2.6, 4.5, 5.9], "RPBE": [0.2, 1.25, 0.9, 3.2, 4.8], "bonds_at_the_saddle": "C–N 2.03 Å", "log10_prefactor": 14.2}, {"step": "CN* + H* → HCN*", "times": "4", "rev-vdW-DF2": [-0.07, 1.0, 3.3, 5.2, 6.5], "r²SCAN+rVV10": [0.06, 1.1, 2.3, 4.3, 5.7], "optB88-vdW": [-0.07, 1.02, 3.1, 5.0, 6.3], "RPBE": [-0.09, 1.0, 3.3, 5.2, 6.5], "bonds_at_the_saddle": "C–H 1.66 Å", "log10_prefactor": 13.9}, {"step": "HCN* → HCN(g)", "times": "4", "rev-vdW-DF2": [1.7, 1.7, -0.9, 2.2, 4.3], "r²SCAN+rVV10": [1.92, 1.92, -3.2, 0.3, 2.7], "optB88-vdW": [1.55, 1.55, 0.7, 3.5, 5.4], "RPBE": [0.83, 0.83, 8.3, 9.8, 10.8], "log10_prefactor": 17.1}, {"step": "C2* + H* → CHC*", "times": "8", "rev-vdW-DF2": [-0.51, 0.79, 5.5, 6.9, 7.9], "r²SCAN+rVV10": [-0.42, 0.86, 4.7, 6.3, 7.4], "optB88-vdW": [-0.53, 0.82, 5.1, 6.6, 7.6], "RPBE": [-0.57, 0.78, 5.6, 7.0, 7.9], "bonds_at_the_saddle": "C–H 1.46 Å", "log10_prefactor": 13.8}, {"step": "CHC* → CH* + C*", "times": "10", "rev-vdW-DF2": [0.44, 1.3, -0.6, 1.7, 3.4], "r²SCAN+rVV10": [0.66, 1.51, -2.8, -0.1, 1.8], "optB88-vdW": [0.42, 1.31, -0.7, 1.6, 3.3], "RPBE": [0.5, 1.35, -1.1, 1.3, 3.1], "bonds_at_the_saddle": "C–C 1.96 Å", "log10_prefactor": 13.2}, {"step": "C* + H* → CH*", "times": "12", "rev-vdW-DF2": [-0.43, 0.87, 4.6, 6.2, 7.3], "r²SCAN+rVV10": [-0.42, 0.85, 4.8, 6.3, 7.5], "optB88-vdW": [-0.48, 0.88, 4.5, 6.1, 7.3], "RPBE": [-0.58, 0.85, 4.7, 6.3, 7.4], "bonds_at_the_saddle": "C–H 1.73 Å", "log10_prefactor": 13.8}, {"step": "C2* + CH* → CHCC*", "times": "28", "rev-vdW-DF2": [-0.22, 0.92, 3.3, 5.0, 6.2], "r²SCAN+rVV10": [-0.19, 1.01, 2.4, 4.3, 5.6], "optB88-vdW": [-0.23, 0.95, 3.0, 4.8, 6.0], "RPBE": [-0.25, 0.96, 2.9, 4.7, 5.9], "bonds_at_the_saddle": "C–C 1.94 Å", "log10_prefactor": 13.1}, {"step": "Ni* → Ni(s)", "reaction_energy_eV": {"rev-vdW-DF2": -1.17, "r²SCAN+rVV10": -1.26, "optB88-vdW": -1.11, "RPBE": -1.05}}]}, {"dose": "HCHO", "sum": "9 HCHO(g) + 28 CHCC* → 7 CH3CCH(g) + 9 H2O(g) + 36 C2*", "steps": [{"step": "HCHO(g) → HCHO*", "times": "9", "rev-vdW-DF2": [-1.02, 0.0, 5.2, 5.1, 5.1], "r²SCAN+rVV10": [-1.3, 0.0, 5.2, 5.1, 5.1], "optB88-vdW": [-1.02, 0.0, 5.2, 5.1, 5.1], "RPBE": [-0.23, 0.0, 2.8, 2.6, 2.5]}, {"step": "CHCC* → C2* + CH*", "times": "21", "rev-vdW-DF2": [0.22, 1.14, 1.2, 3.3, 4.7], "r²SCAN+rVV10": [0.19, 1.2, 0.6, 2.8, 4.3], "optB88-vdW": [0.23, 1.19, 0.7, 2.9, 4.4], "RPBE": [0.25, 1.21, 0.4, 2.6, 4.2], "bonds_at_the_saddle": "C–C 1.94 Å", "log10_prefactor": 13.3}, {"step": "HCHO* → CH2* + O*", "times": "9", "rev-vdW-DF2": [-0.54, 0.82, 5.0, 6.4, 7.4], "r²SCAN+rVV10": [-0.55, 0.79, 5.3, 6.6, 7.6], "optB88-vdW": [-0.46, 0.89, 4.2, 5.7, 6.8], "RPBE": [-0.39, 0.95, 3.6, 5.2, 6.4], "bonds_at_the_saddle": "C–O 1.80 Å", "log10_prefactor": 13.6}, {"step": "CH2* → CH* + H*", "times": "9", "rev-vdW-DF2": [-0.38, 0.29, 10.8, 11.2, 11.5], "r²SCAN+rVV10": [-0.29, 0.35, 10.0, 10.6, 11.0], "optB88-vdW": [-0.36, 0.31, 10.5, 10.9, 11.3], "RPBE": [-0.33, 0.32, 10.4, 10.9, 11.3], "bonds_at_the_saddle": "C–H 1.67 Å", "log10_prefactor": 13.7}, {"step": "2 CH* → C2H2*", "times": "15", "rev-vdW-DF2": [-0.32, 0.75, 5.0, 6.5, 7.4], "r²SCAN+rVV10": [-0.52, 0.66, 6.0, 7.3, 8.1], "optB88-vdW": [-0.28, 0.78, 4.6, 6.1, 7.2], "RPBE": [-0.31, 0.78, 4.7, 6.2, 7.2], "bonds_at_the_saddle": "C–C 1.90 Å", "log10_prefactor": 13.0}, {"step": "C2H2* → CHC* + H*", "times": "15", "rev-vdW-DF2": [0.31, 1.13, 2.9, 4.8, 6.1], "r²SCAN+rVV10": [0.29, 1.13, 2.9, 4.8, 6.2], "optB88-vdW": [0.34, 1.17, 2.4, 4.4, 5.8], "RPBE": [0.39, 1.24, 1.7, 3.9, 5.3], "bonds_at_the_saddle": "C–H 1.77 Å", "log10_prefactor": 14.7}, {"step": "CHC* → C2* + H*", "times": "15", "rev-vdW-DF2": [0.51, 1.3, 1.0, 3.1, 4.7], "r²SCAN+rVV10": [0.42, 1.28, 1.2, 3.3, 4.8], "optB88-vdW": [0.53, 1.35, 0.4, 2.6, 4.2], "RPBE": [0.57, 1.35, 0.4, 2.7, 4.3], "bonds_at_the_saddle": "C–H 1.46 Å", "log10_prefactor": 14.5}, {"step": "CHCC* + H* → CH2CC*", "times": "7", "rev-vdW-DF2": [-0.17, 0.77, 5.1, 6.6, 7.6], "r²SCAN+rVV10": [-0.24, 0.73, 5.5, 6.9, 7.8], "optB88-vdW": [-0.22, 0.79, 4.9, 6.4, 7.4], "RPBE": [-0.32, 0.75, 5.2, 6.7, 7.7], "bonds_at_the_saddle": "C–H 1.66 Å", "log10_prefactor": 13.3}, {"step": "CH2CC* + H* → CH3CC*", "times": "7", "rev-vdW-DF2": [-0.19, 0.59, 6.9, 8.1, 8.8], "r²SCAN+rVV10": [-0.13, 0.66, 6.2, 7.4, 8.3], "optB88-vdW": [-0.24, 0.63, 6.5, 7.7, 8.5], "RPBE": [-0.38, 0.58, 7.0, 8.1, 8.9], "bonds_at_the_saddle": "C–H 1.58 Å", "log10_prefactor": 13.2}, {"step": "CH3CC* + H* → CH3CCH*", "times": "7", "rev-vdW-DF2": [-0.26, 0.79, 5.3, 6.8, 7.9], "r²SCAN+rVV10": [-0.25, 0.81, 5.2, 6.7, 7.8], "optB88-vdW": [-0.28, 0.8, 5.2, 6.8, 7.8], "RPBE": [-0.31, 0.81, 5.2, 6.7, 7.8], "bonds_at_the_saddle": "C–H 1.75 Å", "log10_prefactor": 13.8}, {"step": "CH3CCH* → CH3CCH(g)", "times": "7", "rev-vdW-DF2": [2.71, 2.71, -11.1, -6.2, -2.8], "r²SCAN+rVV10": [2.86, 2.86, -12.8, -7.6, -3.9], "optB88-vdW": [2.56, 2.56, -9.5, -4.9, -1.7], "RPBE": [1.68, 1.68, -0.1, 2.9, 5.0], "log10_prefactor": 17.6}, {"step": "H* + O* → OH*", "times": "18", "rev-vdW-DF2": [0.22, 1.25, 1.0, 3.3, 4.9], "r²SCAN+rVV10": [0.03, 1.3, 0.5, 2.9, 4.5], "optB88-vdW": [0.19, 1.28, 0.8, 3.1, 4.7], "RPBE": [0.18, 1.23, 1.3, 3.5, 5.1], "bonds_at_the_saddle": "O–H 1.32 Å", "log10_prefactor": 14.3}, {"step": "2 OH* → H2O* + O*", "times": "9", "rev-vdW-DF2": [0.25, 0.59, 7.3, 8.3, 9.1], "r²SCAN+rVV10": [0.7, 0.83, 4.8, 6.2, 7.3], "optB88-vdW": [0.26, 0.58, 7.4, 8.4, 9.1], "RPBE": [-0.01, 0.44, 8.9, 9.6, 10.2], "bonds_at_the_saddle": "O–H 1.65 Å, H–O 1.02 Å", "log10_prefactor": 13.5}, {"step": "H2O* → H2O(g)", "times": "9", "rev-vdW-DF2": [0.44, 0.44, 10.6, 11.2, 11.6], "r²SCAN+rVV10": [0.59, 0.59, 9.0, 9.9, 10.5], "optB88-vdW": [0.46, 0.46, 10.4, 11.0, 11.5], "RPBE": [0.05, 0.05, 13.0, 13.1, 13.1], "log10_prefactor": 15.1}]}]}, "competing_reactions": {"fastest_steps_of_each_reactant_and_ligand": {"Ni(iPr-dad)2*": [{"step": "Ni(iPr-dad)2* → Ni(CH3CH(CH3)NCHCHNC(CH3)CH3)(iPr-dad)* + H*", "values": "as above"}, {"step": "Ni(iPr-dad)2* → Ni(iPr-dad)* + iPr-dad*", "note": "Its top is the highest of several saddles.", "rev-vdW-DF2": [-0.73, 1.77, -3.8, -0.5, 1.8], "r²SCAN+rVV10": [-0.8, 1.74, -3.4, -0.2, 2.0], "optB88-vdW": [-0.66, 1.66, -2.6, 0.4, 2.6], "RPBE": [-1.09, 1.22, 2.1, 4.3, 5.9], "bonds_at_the_saddle": "Ni–N 2.81 Å", "log10_prefactor": 15.1}, {"step": "Ni(iPr-dad)2* → Ni(iPr-dad)2(g)", "rev-vdW-DF2": [2.99, 2.99, -9.9, -4.3, -0.5], "r²SCAN+rVV10": [3.67, 3.67, -17.2, -10.4, -5.6], "optB88-vdW": [3.04, 3.04, -10.5, -4.8, -0.8], "RPBE": [-1.14, 0.0, 13.0, 13.1, 13.1], "log10_prefactor": 21.9}], "HCHO*": [{"step": "HCHO* → HCO* + H*", "rev-vdW-DF2": [-0.39, 0.33, 11.1, 11.5, 11.8], "r²SCAN+rVV10": [-0.24, 0.41, 10.2, 10.8, 11.2], "optB88-vdW": [-0.32, 0.41, 10.2, 10.8, 11.2], "RPBE": [-0.35, 0.35, 10.9, 11.3, 11.6], "bonds_at_the_saddle": "C–H 1.55 Å", "log10_prefactor": 14.4}, {"step": "HCHO* → HCHO(g)", "rev-vdW-DF2": [1.02, 1.02, 7.0, 8.7, 9.9], "r²SCAN+rVV10": [1.3, 1.3, 4.0, 6.2, 7.8], "optB88-vdW": [1.02, 1.02, 7.0, 8.7, 9.9], "RPBE": [0.23, 0.23, 13.0, 13.1, 13.1], "log10_prefactor": 17.7}, {"step": "HCHO* → CH2* + O*", "values": "as above"}], "iPr-dad*": [{"step": "iPr-dad* → 2 CH3CH(CH3)NCH*", "rev-vdW-DF2": [-0.11, 0.45, 8.7, 9.5, 10.1], "r²SCAN+rVV10": [0.08, 0.59, 7.3, 8.3, 9.1], "optB88-vdW": [-0.09, 0.51, 8.2, 9.1, 9.7], "RPBE": [-0.33, 0.44, 8.9, 9.6, 10.2], "bonds_at_the_saddle": "C–C 1.88 Å", "log10_prefactor": 13.5}, {"step": "iPr-dad* → CH3CH(CH3)NCHCHNC(CH3)CH3* + H*", "rev-vdW-DF2": [-0.17, 0.73, 6.7, 7.8, 8.5], "r²SCAN+rVV10": [-0.09, 0.8, 5.9, 7.2, 8.0], "optB88-vdW": [-0.14, 0.82, 5.7, 7.0, 7.8], "RPBE": [-0.19, 0.98, 4.0, 5.6, 6.7], "bonds_at_the_saddle": "C–H 1.54 Å", "log10_prefactor": 14.2}, {"step": "iPr-dad* → iPr-dad(g)", "rev-vdW-DF2": [2.66, 2.66, -8.1, -3.2, 0.2], "r²SCAN+rVV10": [3.2, 3.2, -13.8, -8.0, -3.9], "optB88-vdW": [2.65, 2.65, -7.9, -3.1, 0.3], "RPBE": [0.09, 0.09, 13.0, 13.1, 13.1], "log10_prefactor": 20.2}]}, "the_precursor_alone": {"about": "One dose and purge of the precursor on the clean face at 400 °C, in rev-vdW-DF2's simulation.", "gases_given_off_less_taken_up_per_nm2": {"H2(g)": 15, "HCN(g)": 1.8, "Ni(iPr-dad)2(g)": -1.1}, "left_on_each_nm2": {"CCHNCC*": 2.8, "CHCC*": 1.6, "C2*": 0.31}, "one_of_its_routes": "Ni(iPr-dad)2(g) → Ni(s) + 2 CCHNCC* + 2 HCN(g) + 2 CHCC* + 13 H2(g)", "steps": [{"step": "Ni(iPr-dad)2(g) → Ni(iPr-dad)2*", "values": "as above"}, {"step": "Ni(iPr-dad)2* → Ni(CH3CH(CH3)NCHCHNC(CH3)CH3)(iPr-dad)* + H*", "values": "as above"}, {"step": "Ni(CH3CH(CH3)NCHCHNC(CH3)CH3)(iPr-dad)* → Ni(iPr-dad)* + CH3CH(CH3)NCHCHNC(CH3)CH3*", "values": "as above"}, {"step": "Ni(iPr-dad)* → Ni(CH3CH(CH3)NCHCHNC(CH3)CH3)* + H*", "values": "as above"}, {"step": "Ni(CH3CH(CH3)NCHCHNC(CH3)CH3)* → Ni* + CH3CH(CH3)NCHCHNC(CH3)CH3*", "values": "as above"}, {"step": "CH3CH(CH3)NCHCHNC(CH3)CH3* → CH3CH(CH3)NCHCNC(CH3)CH3* + H*", "times": "2", "values": "as above"}, {"step": "CH3CH(CH3)NCHCNC(CH3)CH3* → CH3CH(CH3)NCHCNC(CH2)CH3* + H*", "times": "2", "values": "as above"}, {"step": "CH3CH(CH3)NCHCNC(CH2)CH3* → CH3CH(CH3)NCHCNC(CH2)CH2* + H*", "times": "2", "values": "as above"}, {"step": "CH3CH(CH3)NCHCNC(CH2)CH2* → CH3CH(CH2)NCHCNC(CH2)CH2* + H*", "times": "2", "values": "as above"}, {"step": "CH3CH(CH2)NCHCNC(CH2)CH2* → CH3CH(CH)NCHCNC(CH2)CH2* + H*", "times": "2", "values": "as above"}, {"step": "CH3CH(CH)NCHCNC(CH2)CH2* → CH3CH(C)NCHCNC(CH2)CH2* + H*", "times": "2", "values": "as above"}, {"step": "CH3CH(C)NCHCNC(CH2)CH2* → CH3CH(C)NCHCNC(CH)CH2* + H*", "times": "2", "values": "as above"}, {"step": "CH3CH(C)NCHCNC(CH)CH2* → CH3CH(C)NCHCNCCH2* + CH*", "times": "2", "values": "as above"}, {"step": "CH3CH(C)NCHCNCCH2* → CH3CH(C)NCHCNCCH* + H*", "times": "2", "values": "as above"}, {"step": "CH3CH(C)NCHCNCCH* → CH3CH(C)NCHCNC* + CH*", "times": "2", "values": "as above"}, {"step": "CH3CH(C)NCHCNC* → CH3CH(C)NCHC* + CN*", "times": "2", "values": "as above"}, {"step": "CH3CH(C)NCHC* → CH3C(C)NCHC* + H*", "times": "2", "values": "as above"}, {"step": "CH3C(C)NCHC* → CH2C(C)NCHC* + H*", "times": "2", "values": "as above"}, {"step": "CH2C(C)NCHC* → CHC(C)NCHC* + H*", "times": "2", "values": "as above"}, {"step": "CHC(C)NCHC* → CCHNCC* + CH*", "times": "2", "values": "as above"}, {"step": "2 CH* → C2H2*", "times": "2", "values": "as above"}, {"step": "C2H2* → CHC* + H*", "times": "2", "values": "as above"}, {"step": "CHC* → C2* + H*", "times": "2", "values": "as above"}, {"step": "CN* + H* → HCN*", "times": "2", "values": "as above"}, {"step": "HCN* → HCN(g)", "times": "2", "values": "as above"}, {"step": "C2* + CH* → CHCC*", "times": "2", "values": "as above"}, {"step": "2 H* → H2*, with no saddle by assumption", "times": "13", "note": "Many starts of H2* fell apart as they relaxed on the learned potential PET-MAD, so the simulation lets it split and rejoin with no saddle, beside any path that has one. DFT didn't test that.", "reaction_energy_eV": {"rev-vdW-DF2": 0.82, "r²SCAN+rVV10": 0.85, "optB88-vdW": 0.79, "RPBE": 0.76}}, {"step": "H2* → H2(g)", "times": "13", "rev-vdW-DF2": [0.26, 0.26, 11.8, 12.2, 12.4], "r²SCAN+rVV10": [0.35, 0.35, 10.9, 11.4, 11.7], "optB88-vdW": [0.2, 0.2, 12.5, 12.7, 12.9], "RPBE": [0.0, 0.0, 13.0, 13.1, 13.1], "log10_prefactor": 14.4}, {"step": "Ni* → Ni(s)", "values": "as above"}]}, "by_thermodynamics": {"about": "Each reactant's most favourable overall reaction by itself or with the film, whatever its rate, among the calculated solids and this network's gases, by rev-vdW-DF2's free energy at 300 °C.", "Ni(iPr-dad)2": {"reaction": "Ni(iPr-dad)2(g) → Ni(s) + 8 C(s) + 2 N2(g) + 8 CH4(g)", "electronic energy, and free energy at 200, 300 and 400 °C with each gas at 1 bar, in eV": {"rev-vdW-DF2": [-4.5, -11.27, -12.51, -13.73], "r²SCAN+rVV10": [-4.63, -11.39, -12.64, -13.86], "optB88-vdW": [-4.61, -11.37, -12.62, -13.84], "RPBE": [-6.03, -12.8, -14.04, -15.27]}, "agreement": "The functionals agree on the sign at 300 °C, where they differ by up to 1.53 eV, or 12% of its mean size."}, "HCHO": {"reaction": "HCHO(g) → 1/2 CO2(g) + 1/2 CH4(g)", "electronic energy, and free energy at 200, 300 and 400 °C with each gas at 1 bar, in eV": {"rev-vdW-DF2": [-1.35, -1.21, -1.19, -1.17], "r²SCAN+rVV10": [-1.45, -1.31, -1.29, -1.28], "optB88-vdW": [-1.33, -1.19, -1.17, -1.15], "RPBE": [-1.36, -1.22, -1.21, -1.19]}, "agreement": "The functionals agree on the sign at 300 °C, where they differ by up to 0.12 eV, or 10% of its mean size."}}, "decomposition_in_the_gas": {"method": "Single points in Gaussian bases in our DFT code, on PBE0-D3(BJ) structures, for the single steps that a search with the learned potential OrbMol-v2 found likeliest. Saddles have transition-state theory's rates, and bonds that break without one a ceiling, from rejoining at every collision. The rates are for 10 Pa of the vapour in 100 Pa of N2, and are forward ones alone, so less is lost where the products rejoin. Surfaces, chains and routes of several steps aren't counted, and can be far faster. Against 5 measured rates of silanes' and aluminium alkyls' eliminations at high pressure, the rates were off by a mean factor of 18.1 in ωB97M-V, 19.8 in PBE0-D3(BJ) and 86.0 in r²SCAN-D4. As free-energy barriers, in ωB97M-V, 8 differences between them of over 0.2 eV (0.68 on average) were 29% off, and 100% had the right sign. So ωB97M-V missed our pass mark (tenfold, with differences under 50% off and 85% right in sign). No transition metal's rate was checked, nor the slowing at low pressure. These rates aren't in the simulation.", "Ni(iPr-dad)2": {"fastest_at_400_°C": "Ni(iPr-dad)2 → Ni(iPr-dad) + iPr-dad", "doubts": ["Some of these results are doubtful; see the notes after them."], "log10 of a ceiling on the calculated channels' forward rate per second at 200, 300 and 400 °C": {"ωB97M-V": [-4.8, -0.2, 3.0], "PBE0-D3(BJ)": [-4.6, -0.4, 2.6], "r²SCAN-D4": [-3.1, 0.8, 3.5], "ωB97M(2)": [-3.0, 1.3, 4.3]}, "notes_on_the_results": {"doubts": ["The fastest channel, Ni(iPr-dad)2 → Ni(iPr-dad) + iPr-dad, needs a change of spin, so its real rate may be lower by many powers of ten."]}}, "HCHO": {"fastest_at_400_°C": "HCHO → CO + H2", "log10 of the calculated channels' forward rate per second at 200, 300 and 400 °C": {"ωB97M-V": [-27.2, -20.6, -16.0], "PBE0-D3(BJ)": [-26.6, -20.1, -15.5], "r²SCAN-D4": [-25.1, -18.9, -14.5], "ωB97M(2)": [-28.1, -21.3, -16.5], "CCSD(T)": [-27.1, -20.5, -15.9]}}}}, "simulated_growth": {"about": "Simulated every 25 °C. Growth is the metal's atoms a nm² in the last cycle, and counts from 0.15. It's unlimited, as in chemical vapour deposition, if it's over 30 or if a dose of the precursor by itself still deposits over a quarter as much after 200 to 1,900 s of it, on the shared steps, which lack any traps or routes that this cycle's add. That deposit may then still be changing, by tenfold or more. What one reactant deposits otherwise is named at about that share, and etching is a net loss of the metal. Such rates assume an endless supply of gas. Self-limited growth needn't be saturated, since the cycle may clear the residues that stop a reactant by itself. A window is where growth is self-limited, the metal's share of the deposit is within 9 at.% of the film's, the precursor doesn't go on depositing with its residues, and no foreign solid is named. One is named only if it's favoured at the end of every dose (in unlimited growth, of the precursor's), among the elements and the incomplete set of compounds, nearly all binary, that were calculated. The face also has to hold over one atom a nm² of each of its foreign elements, even if only in whole ligands, so a solid may be favoured within a window too. Of several, the one that gains most for each of its atoms is named, though another may be more stable. All four functionals put every checked deposition from a halide, a carbonyl or RuO4 too far uphill, by about half of its enthalpy's mean size, so a lack of growth, or etching, may be false even where they agree.", "doubt": "With no Hubbard U, rev-vdW-DF2 forms NiO from its elements with a static energy of -1.50 eV, 40% less in size than r²SCAN+rVV10's -2.51, so it may miss an oxide. The precursor's carbon has no sink in the model's main runs, so any that stays shuts the face, and limits the growth by assumption. A lack of deposition by the precursor alone, or a window's upper end, is therefore no sign that it's stable. In the other limit, if its carbon can also become graphite with no barrier, which may be too easy, the precursor alone first goes on depositing at 200 °C in rev-vdW-DF2. Only bare C atoms and chains become graphite, so any other fragments can jam the face, and delay that by over 100 K.", "rev-vdW-DF2": {"outcomes": {"50 to 650 °C": "no growth of Ni, with solid C favoured"}, "°C": [100, 150, 200, 250, 300, 350, 400], "Ni in a cycle": [0, 0, 0, 0, 0, 0, 0], "Ni from the precursor alone, with no sink for its carbon": [0.0089, 0, 0, 0, 0, 0, 0], "Ni from the precursor alone, if its residues can form solids, and its carbon graphite, with no barrier": [0.0089, 0, 0.21, 1.9, 13, 130, 950], "C left in broken ligands by its first dose": [8.4, 13, 18, 17, 17, 17, 16], "at_400_°C_where_the_cycles_give_no_growth": {"left_on_each_nm2": {"CHCC*": 4.3, "C2*": 0.81}, "most_limiting_step": "HCHO* → CH2* + O*, in the dose and purge of HCHO. Its barrier on the bare face is 0.82 eV. Made ten times faster both ways, it raises the growth a few cycles later from 3.3e-07 to 0.3, the most of 55 tried that pile up no residue. Over the last 20 of 200 more cycles the mean growth is 0.3 with that haste, and 3.3e-07 without."}}, "r²SCAN+rVV10": {"outcomes": {"50 to 250 °C": "no growth of Ni, with solid C favoured", "275 °C": "self-limited growth, with solid C favoured", "300 to 650 °C": "no growth of Ni, with solid C favoured"}, "°C": [100, 150, 200, 250, 300, 350, 400], "Ni in a cycle": [0, 0, 0, 0.15, 0.13, 0, 0], "Ni from the precursor alone, with no sink for its carbon": [0, 0.013, 0, 0, 0, 0, 0], "Ni from the precursor alone, if its residues can form solids, and its carbon graphite, with no barrier": [0, 0.02, 0.08, 1.8, 4.5, 33, 230], "C left in broken ligands by its first dose": [8.3, 8.6, 14, 18, 18, 17, 16], "at_250_°C_where_the_cycles_give_no_growth": {"left_on_each_nm2": {"CHCC*": 1.3, "CCHNCC*": 1.2, "CH3C(C)NCHC*": 1.0, "O*": 1.0}, "most_limiting_step": "CN* + H* → HCN*, in the dose and purge of Ni(iPr-dad)2. Its barrier on the bare face is 1.10 eV. Made ten times faster both ways, it raises the growth a few cycles later from 0.15 to 0.24, the most of 39 tried that pile up no residue. Over the last 20 of 200 more cycles the mean growth is 0.24 with that haste, and 0.15 without."}}, "optB88-vdW": {"outcomes": {"50 to 525 °C": "no growth of Ni, with solid C favoured", "550 to 650 °C": "self-limited growth, with solid C favoured"}, "°C": [100, 150, 200, 250, 300, 350, 400], "Ni in a cycle": [0, 0, 0, 0, 0.015, 0.063, 0], "Ni from the precursor alone, with no sink for its carbon": [0, 0, 0, 0, 0, 0, 0], "Ni from the precursor alone, if its residues can form solids, and its carbon graphite, with no barrier": [0, 0, 0.044, 1.1, 4.4, 41, 320], "C left in broken ligands by its first dose": [9.2, 18, 18, 18, 18, 17, 17], "at_400_°C_where_the_cycles_give_no_growth": {"left_on_each_nm2": {"CHCC*": 3.4, "C2*": 1.6, "C*": 0.081}, "most_limiting_step": "HCHO* → HCO* + H*, in the dose and purge of HCHO. Its barrier on the bare face is 0.41 eV. Made ten times faster both ways, it raises the growth a few cycles later from 2.9e-05 to 0.92, the most of 55 tried that pile up no residue. Over the last 20 of 200 more cycles the mean growth is 0.92 with that haste, and 2.9e-05 without."}}, "RPBE": {"outcomes": {"50 to 125 °C": "no growth of Ni, with solid C favoured", "150 to 650 °C": "no growth of Ni"}, "°C": [100, 150, 200, 250, 300, 350, 400], "Ni in a cycle": [0, 0, 0, 0, 0, 0, 0], "Ni from the precursor alone, with no sink for its carbon": [0, 0, 0, 0, 0, 0, 0], "Ni from the precursor alone, if its residues can form solids, and its carbon graphite, with no barrier": [0, 0, 0, 0, 0, 0, 0], "C left in broken ligands by its first dose": [0, 0, 0, 0, 0, 0, 0], "at_400_°C_where_the_cycles_give_no_growth": {"left_on_each_nm2": {"O*": 0.075}}}, "rev-vdW-DF2, if every adsorbate crowds every other": {"50 to 375 °C": "no growth of Ni, with solid C favoured", "400 to 450 °C": "self-limited growth, with solid C favoured", "475 to 575 °C": "no growth of Ni, with solid C favoured", "600 to 650 °C": "self-limited growth, with solid C favoured"}}, "one_simulated_cycle": {"about": "Cycle 4 of rev-vdW-DF2's simulation at 400 °C, on each nm². Only the largest amounts are given.", "doses": [{"dose": "Ni(iPr-dad)2", "gases_given_off_less_taken_up": {}, "left_after_its_purge": {"CHCC*": 4.3, "C2*": 0.82}}, {"dose": "HCHO", "gases_given_off_less_taken_up": {"HCHO(g)": -6400, "H2(g)": 6400, "CO(g)": 6400, "CO2(g)": 3.1, "C2H2(g)": 1.6, "H2O(g)": 0.12, "CH3CCH(g)": 0.011}, "left_after_its_purge": {"CHCC*": 4.3, "C2*": 0.81}}]}, "simulated_window_up_to_400_°C": {"rev-vdW-DF2": "none", "r²SCAN+rVV10": "none", "optB88-vdW": "none", "RPBE": "none", "agreement": "No functional has one.", "rev-vdW-DF2, if every adsorbate crowds every other": "none", "self-limited growth, without the window's other conditions": {"rev-vdW-DF2": "none", "r²SCAN+rVV10": "275 °C", "optB88-vdW": "none", "RPBE": "none"}}}